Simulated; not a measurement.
{"formula": "YRh2", "space_group": "Fd-3m", "property": "relaxed structure and ground state", "method": {"name": "LDA", "program": "dft", "in_general": "The crystal is relaxed with density functional theory in a plane-wave PAW code, using LDA, the local density approximation, with spin. DFT starts from a learned potential's guess (PET-MAD or PET-OMat) where that lies near the starting structure, and from the starting structure too where the guess goes far. A few collinear magnetic orders are tried wherever a moment survives, and the relaxation keeps the starting symmetry unless such an order lowers it. All this is at 0 K, for perfectly ordered crystals, without zero-point energy, spin–orbit coupling, a Hubbard U or long-range dispersion forces.", "caveats": ["Its PAW files were made for PBE, and in tests two programs' LDA formation energies typically differed by 0.01 eV per atom, and by 0.02 in oxides."]}, "structure": {"origin_choice": 2, "cell": {"a": 7.382}, "sites": [["Y", "8a", 0.125, 0.125, 0.125], ["Rh", "16d", 0.5, 0.5, 0.5]], "relaxed_in": "LDA", "starting_structure": "a measured one from the Crystallography Open Database", "before_relaxation": {"space_group": "Fd-3m", "origin_choice": 2, "cell": {"a": 7.488}, "sites": [["Y", "8a", 0.125, 0.125, 0.125], ["Rh", "16d", 0.5, 0.5, 0.5]]}}, "values": {"volume_Å3_per_atom": 16.76, "density_g_per_cm3": 9.73, "formation_energy_eV_per_atom": -0.751, "band_gap_eV": 0.0, "magnetic_order": "none"}, "measured": ["Measured at an unlisted temperature: a = 7.488 Å (Transactions of the American Society for Metals 53, 479, 1961; COD 1537870). The relaxed volume is 4.2% smaller."], "notes_on_the_results": {"notes": ["Relaxed YRh₂: space group Fd-3m, 6 atoms in the primitive cell, 16.76 Å³ per atom, 9.73 g/cm³", "Neighbours: Y has 12 Rh at 3.06 Å and 4 Y at 3.20 Å. Rh has 6 Rh at 2.61 Å and 6 Y at 3.06 Å [icosahedron].", "Formation energy: −0.751 eV per atom, from hcp Y (space group P6_3/mmc) and fcc Rh (space group Fm-3m).", "Magnetism: no moments. No lower state came from starting with parallel spins.", "Band gap (LDA): none, so it is a metal. The density of states at the Fermi level, averaged over about 0.1 eV, is 0.48 per eV per atom."]}, "run_times": {"this_calculation": ["LDA single point, 5 runs (6 atoms): from 10 s (7×7×7 k-mesh, light settings) to 21 s (5×5×5 k-mesh, spin-polarised) on 4 vCPUs (Intel Xeon), summing to 68 s.", "LDA relaxation (6 atoms, 7×7×7 k-mesh, 5 steps): 11 s on 4 vCPUs (Intel Xeon).", "LDA single point with band energies (6 atoms, 432 k-points, bands at 96 k-points): 16 s on 4 vCPUs (Intel Xeon).", "Together these used 6.3 vCPU-minutes."]}}